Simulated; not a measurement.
{"formula": "InAl2As3", "space_group": "Cc", "property": "piezoelectric response", "method": {"name": "r²SCAN+rVV10, from the Berry phases and stresses of strained cells, the Born charges and the vibrations at Γ, at 0 K, with the response to a field in r²SCAN", "program": "dft", "known_error": "In our tests of r²SCAN on three crystals like wurtzite, d₃₃ was 2 to 20% from the measured one, and a soft crystal's coefficients, or those whose electrons' and atoms' parts largely cancel, can be much further off."}, "notes": ["The coefficients are the independent ones of one domain, in Voigt's notation, with x along a and y in the plane of a and b. e is for a held strain, and d for a free crystal.", "The remaining notes are on the crystal's structure and ground state.", "The gap in r²SCAN+rVV10 is typically 20 to 30% too narrow, by our tests."], "caution": "Some of these results are doubtful; see the notes after them.", "values": {"largest_longitudinal_e_C_per_m2": 0.04, "largest_longitudinal_d_pC_per_N": 0.4, "largest_shear_d_pC_per_N": 0.6, "size_of_hydrostatic_d_pC_per_N": 0.0, "largest_longitudinal_g_mV_m_per_N": 3.7, "largest_thickness_coupling_k2_percent": 0.0, "largest_shear_thickness_coupling_k2_percent": 0.0, "largest_clamped_film_e31f_C_per_m2": 0.04, "largest_harvesting_figure_GPa": 0.0, "e_C_per_m2": {"e11": 0.01, "e12": -0.02, "e13": 0.01, "e15": 0.01, "e24": 0.01, "e26": -0.02, "e31": 0.01, "e32": 0.03, "e33": -0.04, "e35": 0.0}, "d_pC_per_N": {"d11": 0.1, "d12": -0.2, "d13": 0.1, "d15": 0.3, "d24": 0.1, "d26": -0.4, "d31": 0.1, "d32": 0.3, "d33": -0.4, "d35": -0.1}, "elastic_constants_GPa": {"C11": 131, "C12": 46.2, "C13": 37.6, "C22": 131, "C23": 37.6, "C33": 139, "C44": 34.2, "C55": 33.9, "C66": 42.4, "C15": 11.9, "C25": -11.8, "C35": 0.1, "C46": -11.9}}, "structure": {"cell": {"a": 7.094, "b": 12.305, "c": 7.089, "beta": 109.35}, "sites": [["In", "4a", 0, 0.0863, 0], ["Al", "4a", 0.0007, 0.2534, 0.5007], ["Al", "4a", 0.0005, 0.4172, 1.0001], ["As", "4a", 0.1076, 0.4178, 0.3676], ["As", "4a", 0.1329, 0.2605, 0.8694], ["As", "4a", 0.1367, 0.0926, 0.3902]], "relaxed_in": "r²SCAN+rVV10", "starting_structure": "a calculated one from the Alexandria database"}, "ground_state": {"method": "r²SCAN+rVV10", "program": "dft", "energy_above_hull_meV_per_atom": 3, "magnetic_order": "none"}, "notes_on_the_results": {"notes": ["The longitudinal e is largest in size along (x, y, z) = (0.01, 0.00, 1.00), at −0.04 C/m². Of that, −0.84 comes from the electrons with the atoms held, and +0.80 from the atoms' shifts.", "A plate's most nearly longitudinal thickness vibration has a coupling k² of under 0.1%, however the plate is cut. A shear thickness vibration's k² is under 0.1% in any cut.", "In a film that its substrate holds in the plane, the transverse coefficient e₃₁,f, which is the charge on its faces for a stretch in the plane, is up to 0.04 C/m² in size, with the film's normal along (x, y, z) = (−0.02, 0.00, 1.00). The harvesting figure e₃₁,f²/ε is under 0.1 GPa.", "In size, the largest longitudinal d is 0.4 pC/N, along (x, y, z) = (0.00, 0.00, 1.00). The largest voltage coefficient g of a plate with electrodes on its faces, which is d over the free crystal's permittivity, both along its normal, is 3.7 mV m/N, along (x, y, z) = (0.00, 0.00, 1.00). The largest shear coefficient of any cut is 0.6 pC/N in size, with the field along (x, y, z) = (−0.80, 0.00, 0.60), and the shear in the plane normal to the field. The hydrostatic coefficient, which is the polarisation that an equal pressure on all sides gives, is 0.0 pC/N in size.", "No total e here reaches 0.1 C/m², and two programs' values can differ by 0.02 C/m², so e and the figures that follow from it are rough."]}, "run_times": {"this_property": ["r²SCAN+rVV10 finite-difference Γ-point phonons with their ground state (12 atoms, 60 k-points): 21 min on 16 vCPUs (Intel Xeon).", "r²SCAN DFPT permittivity and Born charges with their ground state, 2 runs (12 atoms): 2.9 min (60 k-points, 144-point k-mesh for the field's response in a reduced basis) and 11 min (6×6×6 k-mesh, 10×10×10 k-mesh for the field's response in a reduced basis) on 16 vCPUs (AMD EPYC).", "r²SCAN+rVV10 single point with Berry-phase polarisation, 9 runs (12 atoms, 5×5×5 k-mesh): 31 to 63 s each on 16 vCPUs, summing to 6.6 min.", "Together these used 11 vCPU-hours."]}}